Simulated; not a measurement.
{"formula": "Mg3PN", "space_group": "Pm-3m", "property": "elastic stiffness", "method": {"name": "r²SCAN, from the stresses under strains of about 1% with the atoms relaxed, at 0 K", "program": "dft", "known_error": "In our tests of r²SCAN on semiconductors and insulators without moments, the bulk modulus was typically 6% from the measured one (167 crystals), and the shear modulus 4%, mostly too high (57)."}, "notes": ["The constants are the independent ones, in Voigt's notation.", "The first three moduli are a polycrystal's, as Hill's means of Reuss's and Voigt's bounds, and they give the sound speeds and the Debye temperature. The hydrostatic bulk modulus is a single crystal's, in the limit of zero pressure. The minimum conductivity is Cahill's estimate of what vibrations alone would carry in the same solid fully disordered, at high temperature, and isn't the crystal's.", "An elastically stable crystal can still have unstable vibrations.", "The remaining notes are on the crystal's structure and ground state.", "The gap in r²SCAN is typically 20 to 30% too narrow, by our tests."], "caution": "The crystal's structure or ground state is in some doubt; see the notes after the results.", "structure": {"cell": {"a": 4.152}, "sites": [["Mg", "3c", 0, 0.5, 0.5], ["P", "1a", 0, 0, 0], ["N", "1b", 0.5, 0.5, 0.5]], "relaxed_in": "r²SCAN", "starting_structure": "a calculated one from the Open Quantum Materials Database"}, "values": {"bulk_modulus_GPa": 100, "shear_modulus_GPa": 85.9, "young_modulus_GPa": 200, "poisson_ratio": 0.17, "elastically_stable": true, "elastic_constants_GPa": {"C11": 209, "C12": 45.9, "C44": 89.0}, "density_g_per_cm3": 2.74, "hydrostatic_bulk_modulus_GPa": 100, "bulk_modulus_bounds_GPa": [100, 100], "shear_modulus_bounds_GPa": [85.8, 85.9], "universal_anisotropy_index": 0.01, "bulk_over_shear_modulus": 1.17, "young_moduli_along_x_y_z_GPa": [192, 192, 192], "linear_compressibilities_along_x_y_z_per_TPa": [3.33, 3.33, 3.33], "longitudinal_sound_speed_km_per_s": 8.86, "transverse_sound_speed_km_per_s": 5.6, "mean_sound_speed_km_per_s": 6.16, "debye_temperature_K": 756, "minimum_lattice_thermal_conductivity_W_per_m_K": 1.9}, "ground_state": {"method": "r²SCAN", "program": "dft", "energy_above_hull_meV_per_atom": 14, "magnetic_order": "none"}, "notes_on_the_results": {"notes": ["The remaining notes are on the crystal's structure and ground state.", "The crystal lies 14 meV per atom above another structure of this formula, one built by analogy with a form of Ca₃AsN, in space group Pnma."]}, "run_times": {"this_property": ["r²SCAN relaxation in a fixed cell for the elastic constants, 2 runs (5 atoms, 256 k-points, 1 step): 4 s each on 4 vCPUs (AMD EPYC)."]}}